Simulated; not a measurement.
{"step": "a step that breaks O155–Al213, Al178–O217, Al183–Al251, Al208–H287 and O237–H286 and forms Al182–O239, Al183–H286, Al183–H287, Al195–O237, Al208–H286, Al220–O282 and Al251–H287, which the search gave in place of the O vacancy + H₂ → 2 H on its cations", "site": "a vacancy of O", "place": "1.1 Å into the amorphous Al₂O₃ from interface 2, the N face, (000-1), of GaN under Al₂O₃", "stack": "Al₂O₃ on GaN(0001)", "model": "The clean cell has 285 atoms and is 11.5 × 11.5 Å in the plane. It repeats 13 Å of GaN and 11 Å of amorphous Al₂O₃, with no vacuum. The cell is a periodic stack of 13 Å of GaN(0001), at its own r²SCAN lattice in the plane, and 11 Å of amorphous Al₂O₃, of about 3.2 g/cm³. The channel's two faces have 14 Ga–O, 12 N–Al, 3 N–H and 1 Ga–H bonds. The film has just enough oxygen to close every shell. The learned potentials NEP89 and PET-MAD melted the film and cooled it over about 110 ps, with restraints that kept the faces' chosen bonds, the layers and a small dipole, and hindered its crystallising. It was chosen from several such quenches for a clean gap and a weak field in the channel, in r²SCAN. r²SCAN made and undid 24 defects in it, to let it settle, and relaxed its atoms and its period. A real interface has many local structures, and this is only one model. The disorder of so small a cell leaves a built-in field of about 0.9 V/nm in the film, in HSE06, which shifts its levels with depth. The Al₂O₃ has partly ordered, following the crystal, with its O in five planes, so it is no true glass, though its band edges are taken as the glass's.", "method": "Plane-wave PAW DFT in our DFT code, with waves that fade out about a cutoff of 510 eV and end at 561, the one k-point (¼, ¼, ¼) and 0.01 eV of Gaussian smearing. A model of springs sketched routes for this step, with its possible partners and the sides from which they meet. PET-MAD and another learned potential followed those, and proposed 3 routes. The meta-GGA r²SCAN took a single point at each one's top, and relaxed the ends of each, with all atoms free in a fixed lattice. It ran a climbing-image nudged elastic band of five inner images on 1 of them. The screened hybrid HSE06 then relaxed that route's ends and band again. The values in the double range-separated hybrid HISS are single points on HSE06's structures. The values in r²SCAN+rVV10 and the GGA RPBE are single points on r²SCAN's structures. The periodic images of each stage's fitted dipole are removed by this study's own model of layered dielectrics. Every functional's start, top and end were solved with a search for lower electronic states. This is one step at one site of one model, and another mechanism can be lower. The energies have no vibrations, tunnelling or temperature.", "known_errors": "Against 10 measured activation energies of H₂'s reaction with dangling bonds and of the H's loss, with zero-point terms, HSE06 was 0.35 eV off on average (16% of their size). That missed our marks, but beat predicting no change between like cases. The others' mean misses were: HISS 0.36 eV (17%), r²SCAN 0.39 eV (18%). At the Si and Ge of a channel, its barriers counted from H₂ in the gas were on average 0.33 eV too low (21%), and its energies to free an H atom 0.48 eV too high (18%). Some of the measured barriers count from H₂ dissolved in the oxide, which could move that first error by 0.1 eV (6%) either way. Those are all in Si, SiGe, SiC or SiO₂, and no other material's, passivant's or step's energy was checked. In 162 cases drawn at random, a wider search from another seed found a top over 0.1 eV lower in r²SCAN for 11, by up to 1.05 eV (65% of its barrier). In 124 cases, VASP's r²SCAN barrier on the same structures differed by 0.01 eV on average (0.9%). A site alone was relaxed once from the clean stack's structure, with no search for lower forms. ", "notes": ["The path was begun for the named step, so a more direct one between these ends can be much lower.", "In HSE06 and r²SCAN the step between the relaxed ends differs from its name, as O237–H286 also breaks and H286–H287 is parted at both ends.", "The two paths differ in whether Al178–O217, Al182–O239, Al195–O237 and O237–Al240 change, so some of the functionals' spread may come from that.", "HSE06's start relaxed to another structure than r²SCAN's, with an atom over 0.7 Å away, so their reaction energies and the barriers from there can't be compared."], "conventions": "The reaction energy is the end's less the start's. Each is this route's own local minimum, with the reactants or the products side by side, and their lowest form can lie well under it. Atoms keep their numbers in the clean stack, but for added ones and the site's own H, which follow those, and z runs across the layers. Each near atom is given in one periodic image, so a bond may cross the cell's edge. An IAO charge is an atom's charge in our DFT code's intrinsic atomic orbitals.", "bonds_in_HSE06": {"broken": ["O155–Al213", "Al178–O217", "Al183–Al251", "Al208–H287", "O237–H286"], "formed": ["Al182–O239", "Al183–H286", "Al183–H287", "Al195–O237", "Al208–H286", "Al220–O282", "Al251–H287"]}, "barrier_eV": {"HSE06": 0.59, "HISS": 0.72}, "reverse_barrier_eV": {"HSE06": 2.33, "HISS": 2.54}, "reaction_energy_eV": {"HSE06": -1.74, "HISS": -1.82}, "agreement_of_the_functionals": "The hybrids' path and the others' join different structures, so their values can't be compared.", "paths": {"HSE06": {"distance_along_it_angstrom": [0.0, 1.06, 1.82, 2.68, 3.66, 5.19, 6.56], "uncorrected_energy_eV": [0.0, 0.1, 0.16, 0.42, 0.59, -1.49, -1.74], "lengths_angstrom": {"O155–Al213": [2.24, 2.26, 2.49, 2.54, 2.56, 2.56, 2.58], "Al178–O217": [2.07, 2.3, 2.63, 2.67, 2.71, 2.7, 2.69], "Al182–O239": [2.55, 2.44, 2.22, 2.23, 2.21, 2.23, 2.21], "Al183–Al251": [2.7, 2.71, 2.78, 2.95, 2.9, 3.2, 3.21], "Al183–H286": [3.05, 3.11, 3.26, 3.06, 2.72, 2.32, 1.92], "Al183–H287": [2.08, 2.17, 2.38, 2.31, 2.09, 1.65, 1.61], "Al195–O237": [2.83, 2.17, 2.04, 1.86, 1.86, 1.86, 1.87], "Al208–H286": [3.35, 2.71, 2.47, 2.12, 1.75, 1.56, 1.59], "Al208–H287": [1.56, 1.57, 1.6, 1.77, 1.77, 2.71, 3.38], "Al220–O282": [2.82, 2.7, 2.58, 2.21, 2.39, 2.52, 2.26], "O237–H286": [0.97, 0.97, 1.0, 1.53, 2.01, 2.45, 2.88], "Al251–H286": [3.38, 3.31, 3.37, 3.34, 3.19, 3.22, 2.62], "Al251–H287": [2.85, 2.98, 3.17, 3.04, 2.39, 1.66, 1.69], "H286–H287": [2.03, 1.52, 1.26, 0.79, 0.89, 1.96, 2.0]}}}, "rates": {"about": "Estimates as (kT/h) exp(−barrier/kT), with any zero-point term above, and with no entropy or tunnelling. They are for atoms that already lie as at that end, so the supply of a reactant isn't in them. A barrier under 0.15 eV has none, nor has a path with no top between its ends, or an end that is held or that lies over a dip. The isotope ratio is from the harmonic partition functions of the modes above. An error of 0.1 eV is a factor of 18 at 125 °C, and of 6 at 400 °C.", "forward at 125 °C": {"log10_per_second": {"HSE06": 6.7, "HISS": 5.1}, "rate_over_that_with_D_for_every_moving_H": 2.6}, "forward at 400 °C": {"log10_per_second": {"HSE06": 9.5, "HISS": 8.5}, "rate_over_that_with_D_for_every_moving_H": 1.9}, "reverse at 125 °C": {"log10_per_second": {"HSE06": -16.0, "HISS": -18.6}, "rate_over_that_with_D_for_every_moving_H": 1.7}, "reverse at 400 °C": {"log10_per_second": {"HSE06": -3.9, "HISS": -5.5}, "rate_over_that_with_D_for_every_moving_H": 1.5}}, "electrons_in_HSE06": {"gap of GaN, eV": 3.21, "start": {"iao_charges": {"H286": 0.39, "H287": -0.23, "Al208": 1.07, "Al183": 0.8, "Al251": 0.88}, "localised orbitals over the valence edge of GaN": [{"eV": 2.06, "spin": "both", "filling": 1.0, "largest_shares": {"Al183": 0.24, "Al251": 0.23, "H287": 0.09, "N11": 0.08}}]}, "top": {"iao_charges": {"H286": -0.04, "H287": 0.06, "Al208": 1.14, "Al183": 0.91, "Al251": 0.93}, "localised orbitals over the valence edge of GaN": [{"eV": 1.46, "spin": "both", "filling": 1.0, "largest_shares": {"H287": 0.16, "Al183": 0.16, "Al251": 0.15, "H286": 0.12}}, {"eV": 4.85, "spin": "both", "filling": 0.0, "largest_shares": {"Al183": 0.12, "Al251": 0.09, "H287": 0.07, "Al208": 0.06}}]}, "end": {"iao_charges": {"H286": -0.23, "H287": -0.29, "Al208": 1.11, "Al183": 1.13, "Al251": 1.22}}}, "ends_in_HSE06": {"start": [{"atom": "H286", "bonds_angstrom": {"O237": 0.974}}, {"atom": "H287", "bonds_angstrom": {"Al208": 1.557}}, {"atom": "Al208", "bonds_angstrom": {"H287": 1.557, "O264": 1.799, "N14": 1.85, "O269": 1.859}, "bond_angles_degrees": [94.4, 101.2, 106.3, 107.1, 119.0, 130.6]}, {"atom": "Al183", "bonds_angstrom": {"O216": 1.956, "N12": 1.989, "O270": 1.994, "O184": 2.03, "Al251": 2.702}}, {"atom": "Al251", "bonds_angstrom": {"O198": 1.828, "O250": 2.0, "O285": 2.029, "N11": 2.068, "Al183": 2.702}}], "end": [{"atom": "H286", "bonds_angstrom": {"Al208": 1.589, "Al183": 1.918}, "bond_angles_degrees": [136.3]}, {"atom": "H287", "bonds_angstrom": {"Al183": 1.612, "Al251": 1.695}, "bond_angles_degrees": [152.7]}, {"atom": "Al208", "bonds_angstrom": {"H286": 1.589, "O264": 1.764, "O269": 1.816, "N14": 1.825}, "bond_angles_degrees": [103.3, 105.7, 106.1, 107.0, 110.6, 123.9]}, {"atom": "Al183", "bonds_angstrom": {"H287": 1.612, "O216": 1.851, "O270": 1.892, "H286": 1.918, "O184": 1.925, "N12": 1.937}}, {"atom": "Al251", "bonds_angstrom": {"H287": 1.695, "O198": 1.815, "O285": 1.871, "O250": 1.905, "N11": 2.012}}]}, "near_atoms_in_HSE06_angstrom": {"start": {"H287": [0.26, 0.39, 0.1], "H286": [-0.23, 0.05, -1.84], "Al208": [1.54, 0.38, 0.99], "Al183": [-1.69, 0.49, 0.82], "O184": [-1.81, 0.73, -1.2], "Al251": [-0.98, -2.11, 0.65], "O237": [0.59, -0.27, -2.24], "O216": [-1.1, 2.35, 0.62], "O264": [2.47, -1.1, 0.55], "O250": [-0.91, -2.28, -1.34], "O269": [1.92, 2.18, 0.72], "Al236": [-1.25, 2.36, -1.12], "N14": [1.36, 0.16, 2.82], "Al203": [0.57, -2.09, -2.4], "Al195": [3.11, -0.87, -1.1], "O266": [0.35, 2.77, -1.62], "Al259": [0.41, 3.15, 1.07], "N12": [-1.73, 0.83, 2.77], "O282": [2.98, 0.87, -1.2], "O285": [0.52, -3.48, 0.56], "N11": [-0.85, -2.23, 2.71], "O270": [-3.66, 0.35, 0.57], "Ga30": [-0.02, 1.37, 3.47], "O198": [-2.68, -2.75, 0.47], "O185": [-0.59, 1.08, -4.05], "Al257": [-2.53, -2.78, -1.88], "Ga26": [-2.15, -0.96, 3.37], "Al262": [0.96, 0.26, -4.07], "Al280": [-3.83, -1.43, 0.88], "Al220": [3.66, 2.56, 0.95], "Ga19": [3.12, 0.66, 3.48], "N8": [-3.96, -1.44, 2.76], "O217": [3.86, -0.63, -4.22], "Al182": [1.1, -4.93, -3.09], "O239": [3.25, -3.67, -3.61], "Al178": [3.92, 1.43, -4.22], "Al213": [-5.44, -5.01, -6.69], "O155": [-3.73, -5.35, -8.09]}, "top, those over 0.1 Å from the start": {"H287": [0.0, 0.0, 0.0], "H286": [0.55, 0.48, -0.51], "Al208": [1.42, 0.33, 1.01], "Al183": [-1.8, 0.61, 0.86], "O184": [-1.91, 0.72, -1.11], "Al251": [-0.88, -2.13, 0.63], "O237": [1.28, -0.28, -2.21], "O264": [2.36, -1.04, 0.44], "O250": [-0.88, -2.12, -1.36], "O269": [1.79, 2.1, 0.75], "Al195": [2.86, -0.73, -1.34], "O282": [3.11, 1.08, -1.08], "O270": [-3.64, 0.31, 0.67], "O198": [-2.64, -2.62, 0.47], "O185": [-0.44, 0.9, -3.99], "Al262": [1.21, 0.21, -4.05], "Al280": [-3.93, -1.45, 0.91], "Al220": [3.6, 2.43, 0.83], "O217": [3.8, -0.93, -4.12], "O239": [3.03, -3.83, -3.57], "Al178": [4.04, 1.78, -4.18], "Al213": [-5.58, -4.94, -6.53], "O155": [-3.62, -5.4, -8.12]}, "end, those over 0.1 Å from the start": {"H287": [-1.76, -0.89, 0.8], "H286": [-0.06, 0.1, 0.44], "Al208": [1.38, 0.32, 1.06], "Al183": [-1.84, 0.72, 0.82], "O184": [-1.89, 0.75, -1.11], "Al251": [-0.94, -2.36, 0.61], "O237": [1.25, -0.2, -2.1], "O216": [-1.18, 2.44, 0.58], "O264": [2.37, -1.02, 0.48], "O250": [-0.88, -2.14, -1.28], "O269": [1.73, 2.06, 0.71], "Al203": [0.64, -2.0, -2.35], "Al195": [2.85, -0.69, -1.29], "O282": [3.13, 1.12, -1.04], "N11": [-0.84, -2.22, 2.61], "O185": [-0.46, 0.93, -3.98], "Al262": [1.18, 0.24, -4.03], "Al220": [3.57, 2.38, 0.78], "O217": [3.81, -0.9, -4.12], "O239": [3.02, -3.8, -3.55], "Al178": [4.03, 1.78, -4.18], "Al213": [-5.57, -4.91, -6.52], "O155": [-3.61, -5.37, -8.13]}}, "run_times": ["r²SCAN relaxation in our DFT code (285 atoms): 92 s on 16 vCPUs (AMD EPYC).", "r²SCAN single point with a search for lower states in our DFT code, 3 runs (284 to 286 atoms): 141 to 467 s each on 16 vCPUs (AMD EPYC).", "sketches of the reaction's routes from a model of springs: 5 s on 2 vCPUs (Intel Xeon).", "searches for saddles and their ends with a learned potential, and not DFT (286 atoms): 16 s on one shared H100.", "r²SCAN single point in our DFT code, 3 runs (286 atoms): 62 to 255 s each on 16 vCPUs (AMD EPYC, Intel Xeon).", "r²SCAN relaxation of a reaction's end in our DFT code, 6 runs (286 atoms): 153 to 441 s each on 16 vCPUs (AMD EPYC, Intel Xeon).", "search of the reaction's routes with the learned potential PET-MAD (286 atoms): 882 s on 16 vCPUs (Intel Xeon).", "r²SCAN elastic band in our DFT code (286 atoms): 1,412 s on 16 vCPUs (AMD EPYC).", "r²SCAN single point with a search for lower states in our DFT code, 2 runs (286 atoms): 17 to 18 s each on one H100.", "r²SCAN relaxation of a reaction's end in our DFT code (284 atoms): 12 s on one H100.", "HSE06 relaxation in our DFT code (285 atoms): 342 s on 16 vCPUs (AMD EPYC).", "HSE06 single point with a search for lower states in our DFT code (285 atoms): 611 s on 32 vCPUs (AMD EPYC).", "HSE06 relaxation of a reaction's end in our DFT code, 3 runs (284 to 286 atoms): 18 to 34 s each on one H100.", "HSE06 elastic band in our DFT code (286 atoms): 249 s on one H100.", "HSE06 single point with a search for lower states in our DFT code, 4 runs (284 to 286 atoms): 39 to 46 s each on one H100.", "HISS single point with a search for lower states in our DFT code, 4 runs (284 to 286 atoms): 53 to 85 s each on one H100.", "HISS single point with a search for lower states in our DFT code (285 atoms): 607 s on 32 vCPUs (AMD EPYC).", "RPBE single point with a search for lower states in our DFT code, 3 runs (286 atoms): 11 to 19 s each on one H100.", "RPBE single point with a search for lower states in our DFT code, 2 runs (284 to 285 atoms): 192 to 323 s each on 16 vCPUs (AMD EPYC 9755, Intel Xeon).", "r²SCAN+rVV10 single point with a search for lower states in our DFT code, 4 runs (284 to 286 atoms): 280 to 1,334 s each on 16 vCPUs (AMD EPYC, Intel Xeon).", "r²SCAN+rVV10 single point with a search for lower states in our DFT code (286 atoms): 14 s on one H100.", "r²SCAN displacements of hydrogen in our DFT code, 3 runs (286 atoms): 510 to 1,152 s each on 16 vCPUs (Intel Xeon)."]}